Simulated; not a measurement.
{"step": "Si2H6* → SiH3SiH2* + H*", "covered_by": "F*, 14 in the cell, or 13.6 a nm²", "face": "Ir(111)", "about": "Part of a network of reactions for the thermal atomic layer deposition of Ir on itself. The slab was cut from the crystal at rev-vdW-DF2's lattice (a = 3.859 Å), and is 11.1 Å thick, with its lowest 67% of atoms held. In rev-vdW-DF2's tests of this slab with Cl, CO and an adatom, a finer k-mesh than the energies' moved an energy of adsorption by up to 0.02 eV (1.0%), a wider cell (where the site was the same) by 0.05 eV (2.3%), and more held layers by 0.06 eV (2.9%), where the percentages are of those energies' mean size.", "method": "Plane-wave PAW DFT in our DFT code. rev-vdW-DF2 made the structures and vibrations, from starts that learned potentials proposed, and r²SCAN+rVV10, optB88-vdW and RPBE are single points on those structures. optB88-vdW is close kin to rev-vdW-DF2, so their agreement shows little. RPBE has no dispersion, so it binds large fragments too weakly, to the slab and to each other. A star marks what is adsorbed. Energies are electronic, with no zero-point energy unless they say so. PET-MAD ran with D3 dispersion. The slab is Ir96, with its lowest 64 atoms held, in a cell of 1.03 nm² by 30 Å, with a dipole correction. Its k-mesh is 2×2 shifted for structures and 3×3 shifted for energies, which are extrapolated from a Gaussian smearing of 0.2 eV. Each energy had a search for lower electronic states. rev-vdW-DF2's also tested for a magnet, and the other methods have spin only where it found one. In a bond or a structure the slab's atoms are marked (s) and the layer's (l), and z is from the slab's highest atom under the layer alone. Atoms count as bonded within 1.22 times the sum of their covalent radii plus 0.1 Å, and hollows of different stacking aren't told apart. Wavenumbers are with the slab held still, so by the reduced mass the stretch of a bond to one of its atoms is too low, by up to about half where that atom is much the lighter. The layer is held still too, so the stretch of a heavy atom's bond to one of its light atoms can be several times too low. The layer's copies are spectators, and whatever the equation names is added to them. Every structure has that same count, which stay whole on the slab but are arranged anew, and its energy is taken against the layer alone, as its own search arranged it, which needn't be the lowest way. What is added can squeeze the spectators into the rest of a small cell, which can cost more than on a wide face at this coverage. Only a metal atom that is added, bare or in a complex, may bond to spectators, and not if one of its ligands is their like. Any other bond to one counts as another species, and so as another step. Whether such a layer would form, or last at a process's temperature, isn't tested here. Each reactant and product is at its lowest found, in a cell of its own with the whole layer. But Si2H6* was sought by landing the free molecule, so a lower form may lie behind a barrier. A path may pass through such a form, and the values still count from the given one.", "the_layer_alone_in_rev-vdW-DF2": {"copies_by_their_bonds": {"F to 1 Ir": 14}}, "search": "The learned potential PET-MAD began 36 scans and 80 guesses with the bonds half made, and refined the lowest.", "known_errors": ["Against 15 barriers of small molecules on Ru, Rh, Ir and NiAl, derived from measurements (three are those of functionals that match molecular beams, one of them RPBE), the mean absolute error was 0.41 eV (46% of the mean size) in rev-vdW-DF2, 0.50 (55%) in r²SCAN+rVV10, 0.35 (39%) in optB88-vdW and 0.16 (18%) in RPBE. On average rev-vdW-DF2 put the 7 from the gas 0.56 eV (77%) too low, the 5 splittings on the surface 0.29 eV (31%) too low and the 3 recombinations 0.28 eV (22%) too high. In rev-vdW-DF2, 29 differences between them of over 0.2 eV (0.87 on average) were 58% off, and 86% had the right sign. So rev-vdW-DF2 missed our pass mark (0.2 eV and 25%, with differences under 50% off and 85% right in sign). RPBE met it. Trends between faces are barely tested. No measured case had a halogen, a precursor or a large ligand, or was on Mo or a silicide.", "That check is of clean faces. Among spectators only two values were checked, water's binding among O on Ru and CO's barrier to burning among O on Rh (with 0.44 of a layer, against the measured 0.5), and the mean absolute error was 0.18 eV (20% of the mean size) in rev-vdW-DF2, 0.33 (37%) in r²SCAN+rVV10, 0.18 (21%) in optB88-vdW and 0.27 (30%) in RPBE. These are too few for a pass.", "A lower arrangement may exist. A fragment that is no step's reactant has seldom had such a start.", "Of 161 random states and tops on covered faces, a search twice as long from another seed found one lower by over 0.1 eV for 29 (18%), by 1.12 eV at most, and only a higher one for 25. It found one for 1 of the 2 that had none.", "In 14 random cases with no spin in the narrower cells, VASP's r²SCAN+rVV10 gave the saddles' heights over their two ends within 0.008 eV of this program's on average (1.0% of their mean size), and 0.04 eV at worst."], "outcome": "Its barrier is unknown, which doesn't show that the step is slow. The search with the potential found no path from these reactants to these products. That may mean that the layer leaves it no room or reacts with it, or only that the search failed.", "reaction_energy_eV": {"covered": {"rev-vdW-DF2": -0.14, "r²SCAN+rVV10": -0.16, "optB88-vdW": -0.02, "RPBE": 0.15, "range": "0.31 eV, 264% of their mean size (0.14 eV without RPBE)", "signs": "differ, but only by RPBE's"}}, "doubts": ["Some of these results are doubtful; see the notes after them."], "notes_on_the_results": {"doubts": ["In rev-vdW-DF2 1 of 2 starts of Si2H6* didn't stay as they were. The lowest of those became SiH3SiH2* + H*, 1.14 eV below the given state, which may be short-lived.", "On PET-MAD 19 of 56 starts of Si2H6* broke up, so it may split where it reaches the slab, as most of those starts put it in a ready hole in the layer. Its state is only the lowest that stayed whole."]}, "run_times": ["a search for a fragment's layers with the learned potential PET-MAD (118 atoms): 2,085 s on 16 vCPUs (AMD EPYC).", "anneals by molecular dynamics, and relaxations with a learned potential, and not DFT (110 atoms): 94 s on one shared H100.", "relaxations with a learned potential, and not DFT (110 atoms): 1 s on one shared H100.", "rev-vdW-DF2 relaxation of a slab in our DFT code, 4 runs (110 atoms): 66 to 93 s each on 16 vCPUs (AMD EPYC).", "rev-vdW-DF2 single point on a slab in our DFT code, with a search for lower electronic states (110 atoms): 434 s on 16 vCPUs (AMD EPYC).", "a search for a fragment's poses with the learned potential PET-MAD (104 atoms): 441 s on 16 vCPUs (AMD EPYC).", "a search for a fragment's poses among spectators with the learned potential PET-MAD (118 atoms): 886 s on 16 vCPUs (Intel Xeon).", "a search for a step's saddles with the learned potential PET-MAD (118 atoms): 1,445 s on 16 vCPUs (Intel Xeon)."]}